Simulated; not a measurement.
{"formula": "AlTi3N4", "space_group": "Pm-3m", "property": "dilute substitutional solute", "of": {"solute": "Zr"}, "method": {"name": "r²SCAN supercell, relaxed in a fixed cell and corrected for its strain", "program": "dft", "known_error": "In pure non-magnetic metals, plain r²SCAN missed 22 measured heats of solution by 0.13 eV on average and up to 0.5, 32 changes of volume by 0.6 Å³ and up to 3.8, with transition metals' the worst, and 18 bindings with a vacancy by 0.07 eV and up to 0.2, and all three heats at saturation were 0.3 to 0.7 eV too high; no compound was checked."}, "notes": ["One atom of Zr took the place of one of Al or Ti or N in a supercell of 72 atoms that repeats every 9.4 Å, and the atoms were relaxed in the fixed cell. Each of four unlike sites was calculated.", "No site between the atoms was calculated. Each relaxation kept its starting symmetry, so a lower form with less would have been missed. Zero-point motion and the entropy of vibrations are left out.", "Only the kinds of vacancy beside the solute were calculated, and the host's commonest may be another.", "An element's sites are numbered in the order in which the structure lists them."], "caution": "Some of these results are doubtful; see the notes after them.", "values": {"replaces": "Al", "heat_of_solution_from_its_element_eV": -4.88, "chemical_potential_of_the_replaced_atom_for_that_heat_from_its_element_eV": -2.23, "heat_of_solution_at_saturation_eV": -2.01, "change_of_volume_Å3_per_solute_atom": 5.8, "strongest_binding_with_a_neighbouring_vacancy_that_is_not_rare_at_that_chemical_potential_eV": -1.1, "that_vacancy_is_of": "Al"}, "structure": {"cell": {"a": 4.201}, "sites": [["Al", "1a", 0, 0, 0], ["Ti", "3c", 0, 0.5, 0.5], ["N", "1b", 0.5, 0.5, 0.5], ["N", "3d", 0.5, 0, 0]], "relaxed_in": "r²SCAN", "starting_structure": "an ordered model of a disordered alloy, made by putting other elements into a structure from the Materials Project or the Crystallography Open Database and relaxing it with the learned potential PET-OMat"}, "ground_state": {"method": "r²SCAN", "program": "dft", "energy_above_hull_meV_per_atom": 169, "magnetic_order": "none"}, "notes_on_the_results": {"notes": ["Its heat of solution on Al is −4.88 eV, counted from ω-Zr (space group P6/mmm, lower in r²SCAN than its usual form), so dissolving it gives off heat. That is for the growth of the host that favours the solute most, with a chemical potential, counted from the element at 0 K, of −2.23 eV for Al, in equilibrium with N₂ gas at 1000 K and 1 bar and solid TiN from the Materials Project. It would be −2.03 eV on Ti, 11.20 eV on N1 and 12.28 eV on N2, in the growth that favours each. So those differences aren't site preferences. In a growth in which the host is poorest in Al, the Zr prefers the site of Al to that of Ti by 2.85 eV. In a growth in which the host is poorest in Ti, the Zr prefers the site of Al to that of Ti by 2.85 eV. In a growth in which the host is poorest in N, the Zr prefers the site of Al to that of Ti by 2.85 eV. At saturation the heat on Al is −2.01 eV, with chemical potentials, counted from the elements at 0 K, of −2.88 eV for Zr and −2.23 eV for Al, in equilibrium with solid TiN from the Materials Project and solid ZrN from our own calculations. That heat depends on how stable solid ZrN really is, for which only a predicted structure was used. With little or no cost even then, it may dissolve far beyond the dilute limit, or form a compound that isn't listed. The host lies 169 meV per atom above its competing phases, which set the chemical potentials. Its own atoms' are on average that much higher, and one element's may be several times that, which would shift the heats.", "Relaxing moves the nearest atoms: 6 N by 0.19 Å outwards on average. By the cell's stress and the host's bulk modulus, each atom of Zr would swell the crystal by 5.8 Å³, or 63% of a mean atom's volume. For the fixed cell's strain, 0.03 eV has been taken off its energy there. For so large a misfit, larger cells changed the heats by up to 0.2 eV in our tests. The Zr has next to no moment.", "Its binding energy with a vacancy of Al at 4.20 Å is −1.10 eV, so they repel. There the Zr, which is on Al, moves 0.05 Å away from the empty site. With other neighbours it is −0.36 eV for N2 at 2.10 Å. Each is counted from the solute and the vacancy in cells of their own, with every cell corrected for its strain. A lone vacancy takes −3.48 eV on Al and 2.05 eV on N2, in the growth for which the heat of solution is given. A kind that takes over 0.3 eV more than the cheapest is rare, and its binding doesn't count."]}, "run_times": {"this_property": ["Choice of a supercell: 2 s on 16 vCPUs (AMD EPYC).", "r²SCAN single point (8 atoms, 1,944 k-points): 44 s on 4 vCPUs (AMD EPYC).", "r²SCAN single point, 20 runs: from 16 s (8 atoms, 1,944 k-points) to 5.5 min (71 atoms, 6×6×6 k-mesh) on 16 vCPUs (AMD EPYC), summing to 32 min.", "r²SCAN relaxation in a fixed cell, 16 runs (3×3×3 k-mesh): from 18 s to 85 s (both of those: 72 atoms, 5 steps) on 16 vCPUs (AMD EPYC), summing to 12 min.", "Together these used 12 vCPU-hours.", "Its runs, timed or not, include those on the perfect crystal, but not any shared ones behind its elements' energies and its competing phases."]}}